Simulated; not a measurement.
{"formula": "SrLa3Se4", "space_group": "Cmmm", "property": "plasma frequency and Fermi velocity", "method": {"name": "r²SCAN+rVV10", "program": "The DFT code and BoltzTraP2 26.3.1", "known_error": "In our tests on 28 metals, its plasma frequencies missed the measured ones by 13% in the median and were mostly too high, most of all in the magnets Fe and FeSn, at 1.7 and 2.6 times the measured."}, "notes": ["BoltzTraP2 interpolated the bands from 7456 irreducible k-points. The sums over the Fermi surface are at 300 K, without spin–orbit coupling. The plasma frequency is Drude's, unscreened. All electrons are taken to have one mean free path λ, which isn't calculated. Correlations that make electrons heavier are left out."], "structure": {"cell": {"a": 8.666, "b": 12.221, "c": 4.305}, "sites": [["Sr", "2a", 0, 0, 0], ["La", "2b", 0.5, 0, 0], ["La", "4f", 0.25, 0.25, 0.5], ["Se", "4h", 0.2508, 0, 0.5], ["Se", "4i", 0, 0.2499, 0]], "relaxed_in": "r²SCAN+rVV10", "starting_structure": "a calculated one from the Alexandria database"}, "values": {"plasma_frequency_eV": 4.05, "rms_fermi_velocity_1e5_m_per_s": 6.14, "resistivity_times_mean_free_path_1e-16_ohm_m2": 19.3, "lowest_plasma_frequency_eV": 3.84, "highest_plasma_frequency_eV": 4.36, "resistivity_times_mean_free_path_along_best_axis_1e-16_ohm_m2": 17.2, "resistivity_times_mean_free_path_along_worst_axis_1e-16_ohm_m2": 21.1}, "ground_state": {"method": "r²SCAN+rVV10", "program": "dft", "energy_above_hull_meV_per_atom": 32, "magnetic_order": "none"}, "notes_on_the_results": {"notes": ["The plasma frequency is 4.36 eV along c, 3.92 along a and 3.84 along b, with a root mean square of 4.05. On their own k-mesh, these sums have 0.47 states per eV and atom at the Fermi level.", "The resistivity times λ is 17.2 × 10⁻¹⁶ Ω m² along c, 19.8 along a and 21.1 along b, with a harmonic mean of 19.3."]}, "run_times": {"this_property": ["r²SCAN+rVV10 single point with band energies, 15 runs (8 atoms, 224 k-points): from 8 s (bands at 64 k-points) to 46 s (bands at 1,864 k-points) on 16 vCPUs (AMD EPYC), summing to 6.5 min.", "BoltzTraP2, band interpolation and Boltzmann transport, 5 runs (8 atoms, 4 bands): from 4 s (64 irreducible k-points) to 51 s (2,662 irreducible k-points) on 4 vCPUs (AMD EPYC), summing to 75 s.", "BoltzTraP2, band interpolation and Boltzmann transport (8 atoms, 4 bands, 7,456 irreducible k-points): 3.7 min on 32 vCPUs (AMD EPYC).", "Together these used 3.8 vCPU-hours."]}}